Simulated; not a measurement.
{"formula": "Sr4Zr3O10", "space_group": "Pbca", "property": "band gap under pressure", "method": {"name": "r²SCAN, from cells of slightly less and more volume with the shape and atoms relaxed, at 0 K", "program": "dft", "known_error": "In our tests of r²SCAN on nine mostly stiff crystals without moments, the gap's dE/d ln V was on average 1.0 eV from the measured one and its dE/dP 7 meV per GPa, though a soft crystal's error per GPa can be many times that."}, "notes": ["The remaining notes are on the crystal's structure and ground state.", "The gap in r²SCAN is typically 20 to 30% too narrow, by our tests."], "caution": "The crystal's structure or ground state is in some doubt; see the notes after the results.", "values": {"gap_slope_with_pressure_meV_per_GPa": 20.0, "gap_slope_with_log_volume_eV": -2.87, "least_direct_gap_slope_with_log_volume_eV": -3.0, "hydrostatic_bulk_modulus_GPa": 144}, "structure": {"cell": {"a": 5.817, "b": 5.832, "c": 29.125}, "sites": [["Sr", "8c", 0.0047, 0.0291, 0.4299], ["Sr", "8c", 0.0099, 0.5289, 0.794], ["Zr", "4a", 0, 0, 0], ["Zr", "8c", 0.0014, -0.0013, 0.1417], ["O", "8c", 0.0629, 0.5197, 0.288], ["O", "8c", 0.0717, 0.5177, 0.5704], ["O", "8c", 0.2133, 0.7132, 0.9894], ["O", "8c", 0.2137, 0.7138, 0.1506], ["O", "8c", 0.2149, 0.7146, 0.8689]], "relaxed_in": "r²SCAN", "starting_structure": "a calculated one from the Materials Project"}, "ground_state": {"method": "r²SCAN", "program": "dft", "energy_above_hull_meV_per_atom": 5, "band_gap_eV": 4.28, "magnetic_order": "none"}, "notes_on_the_results": {"notes": ["With 2% less and more volume (steps of 0.02 in ln V), and the shape and atoms relaxed, the pressure changes by +3.00 and −2.75 GPa, which is a bulk modulus of 144 GPa. Each 1% of volume changes a by 0.32%, b by 0.35% and c by 0.33%.", "The r²SCAN gap changes by +56 meV when squeezed and by −59 meV when stretched, so dE/d ln V is −2.87 eV and dE/dP is 20.0 meV per GPa.", "The least direct gap changes by +59 meV when squeezed and by −61 meV when stretched, so its dE/d ln V is −3.00 eV and its dE/dP is 20.9 meV per GPa.", "The remaining notes are on the crystal's structure and ground state.", "Learned potentials relaxed some other structures of this formula and put them higher, and DFT didn't calculate them, so one may still be lower."]}, "run_times": {"this_property": ["r²SCAN relaxation in a fixed cell, 8 runs (68 atoms, 40 k-points): from 35 s (3 steps) to 2.7 min (7 steps) on 16 vCPUs, summing to 11 min.", "r²SCAN single point with band energies, 3 runs (68 atoms, 18 k-points, bands at 39 k-points): 40 to 95 s each on 16 vCPUs (Intel Xeon), summing to 3.7 min.", "Together these used 3.8 vCPU-hours."]}}